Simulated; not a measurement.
{"formula": "VHSe", "space_group": "P2_1/m", "property": "orbital make-up of the electronic states", "method": {"name": "r²SCAN+rVV10, with Löwdin's projections of the states", "program": "our DFT code", "known_error": "In our tests on 61 crystals, our DFT code and VASP agreed within 0.05 eV on a centre and 1 point on a share nine times in ten, but another choice of orbitals often changes a share by 10 to 60% of itself, and typically moves a centre by 0.1 eV, or by 0.3 for an early metal's d and 0.7 for a metal's p."}, "notes": ["Our DFT code projects the states on free atoms' orbitals, made orthogonal by Löwdin's method, and our own script averages over energy, so counts and shares are approximate.", "A shell's centre is the mean energy of the middle 80% of its filled states, over all its element's atoms, and its marks are the means around their 10% and 90% points. Its count includes its share of the bonds, so a formally empty shell has one too.", "Energies are from the Fermi level, and states are counted down to −12 eV, or −17 for V 3d and Se 4p. A shell may have gaps between its marks, so its centre is a mean and needn't be a level. Weight in a distant band can pull a mark far out, and the centre too.", "Densities of states are of both spins, and are converged to about 5%, except beside narrow peaks and in dips. Those at the Fermi level are averaged over about 0.1 eV, so beside a steep edge they take in its tail.", "The rest of the states lies in shells that aren't named, such as most elements' outer s, or in no orbital, as between the atoms. Most metals' empty p shells aren't projected on, so their neighbours' counts and shares take in part of that weight.", "These states are calculated without spin–orbit coupling, which would split Se 4p."], "caution": "The crystal's structure or ground state is in some doubt; see the notes after the results.", "structure": {"cell": {"a": 4.549, "b": 3.061, "c": 6.289, "beta": 101.74}, "sites": [["V", "2e", 0.24, 0.25, 0.001], ["H", "2e", 0.6381, 0.25, 0.1285], ["Se", "2e", 0.8159, 0.25, 0.7064]], "relaxed_in": "r²SCAN+rVV10", "starting_structure": "a calculated one from the Alexandria database"}, "values": {"filled_shells": {"V 3d": {"electrons_per_atom": 3.9, "centre_eV": -2.14, "lower_mark_eV": -5.5, "upper_mark_eV": -0.3}, "H 1s": {"electrons_per_atom": 1.2, "centre_eV": -5.38, "lower_mark_eV": -7.1, "upper_mark_eV": -2.6}, "Se 4p": {"electrons_per_atom": 4.3, "centre_eV": -3.33, "lower_mark_eV": -5.5, "upper_mark_eV": -1.6}}, "states_at_the_fermi_level_per_eV_per_atom": 0.14, "mean_states_per_eV_per_atom_in_ranges_from_the_fermi_level": {"−1.5 to 0 eV": 0.53, "−0.3 to 0 eV": 0.43, "0 to 0.3 eV": 0.23, "0 to 1.5 eV": 0.46}, "shares_at_the_fermi_level_percent": {"V 3d": 82, "Se 4p": 13, "H 1s": 1, "the rest": 3}, "states_at_the_fermi_level_per_eV_per_atom_of_its_element": {"V 3d": 0.36, "H 1s": 0.006, "Se 4p": 0.057}}, "ground_state": {"method": "r²SCAN+rVV10", "program": "our DFT code", "energy_above_hull_meV_per_atom": 199, "magnetic_order": "none"}, "notes_on_the_results": {"notes": ["Within 1.5 eV of the Fermi level the density of states, per eV and atom and averaged over about 0.1 eV, is highest (0.75) at +1.40 eV. Within 1.5 eV of the Fermi level it is lowest (0.11) at +0.05 eV.", "The remaining notes are on the crystal's structure and ground state.", "The ground state's bands, in r²SCAN+rVV10, touch or overlap only slightly, and that functional can close a real gap."]}, "run_times": {"this_property": ["Our DFT code, r²SCAN+rVV10 single point with density of states (6 atoms, 576 k-points, 3,465-point k-mesh for the density of states): 28 s on 16 vCPUs (Intel Xeon)."]}}